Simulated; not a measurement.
{"formula": "Pd12Sn3Ge", "space_group": "P4/mmm", "property": "orbital make-up of the electronic states", "method": {"name": "r²SCAN, with Löwdin's projections of the states", "program": "our DFT code", "known_error": "In our tests on 61 crystals, our DFT code and VASP agreed within 0.05 eV on a centre and 1 point on a share nine times in ten, but another choice of orbitals often changes a share by 10 to 60% of itself, and typically moves a centre by 0.1 eV, or by 0.3 for an early metal's d and 0.7 for a metal's p."}, "notes": ["Our DFT code projects the states on free atoms' orbitals, made orthogonal by Löwdin's method, and our own script averages over energy, so counts and shares are approximate.", "A shell's centre is the mean energy of the middle 80% of its filled states, over all its element's atoms, and its marks are the means around their 10% and 90% points. Its count includes its share of the bonds, so a formally empty shell has one too.", "Energies are from the Fermi level, and states are counted down to −12 eV, or −17 for Sn 5s, Sn 5p, Ge 4s and Ge 4p. A shell may have gaps between its marks, so its centre is a mean and needn't be a level. Weight in a distant band can pull a mark far out, and the centre too.", "Densities of states are of both spins, and are converged to about 5%, except beside narrow peaks and in dips. Those at the Fermi level are averaged over about 0.1 eV, so beside a steep edge they take in its tail.", "The rest of the states lies in shells that aren't named, such as most elements' outer s, or in no orbital, as between the atoms. Most metals' empty p shells aren't projected on, so their neighbours' counts and shares take in part of that weight.", "These states are calculated without spin–orbit coupling, which would split Sn 5p."], "values": {"filled_shells": {"Pd 4d": {"electrons_per_atom": 9.3, "centre_eV": -2.69, "lower_mark_eV": -4.7, "upper_mark_eV": -0.9}, "Sn 5s": {"electrons_per_atom": 1.4, "centre_eV": -7.43, "lower_mark_eV": -9.4, "upper_mark_eV": -0.7}, "Sn 5p": {"electrons_per_atom": 2.4, "centre_eV": -4.19, "lower_mark_eV": -5.8, "upper_mark_eV": -1.4}, "Ge 4s": {"electrons_per_atom": 1.5, "centre_eV": -8.37, "lower_mark_eV": -10.2, "upper_mark_eV": -1.0}, "Ge 4p": {"electrons_per_atom": 2.5, "centre_eV": -4.27, "lower_mark_eV": -5.7, "upper_mark_eV": -1.4}}, "states_at_the_fermi_level_per_eV_per_atom": 0.22, "mean_states_per_eV_per_atom_in_ranges_from_the_fermi_level": {"−1.5 to 0 eV": 1.2, "−0.3 to 0 eV": 0.68, "0 to 0.3 eV": 0.081, "0 to 1.5 eV": 0.32}, "shares_at_the_fermi_level_percent": {"Pd 4d": 84, "Sn 5p": 4, "Sn 5s": 4, "Ge 4p": 1, "the rest": 6}, "states_at_the_fermi_level_per_eV_per_atom_of_its_element": {"Pd 4d": 0.25, "Sn 5s": 0.047, "Sn 5p": 0.051, "Ge 4s": 0.008, "Ge 4p": 0.046}}, "structure": {"cell": {"a": 3.98, "c": 15.867}, "sites": [["Pd", "1a", 0, 0, 0], ["Pd", "1b", 0, 0, 0.5], ["Pd", "2g", 0, 0, 0.254], ["Pd", "4i", 0, 0.5, 0.1268], ["Pd", "4i", 0, 0.5, 0.381], ["Sn", "1c", 0.5, 0.5, 0], ["Sn", "2h", 0.5, 0.5, 0.2535], ["Ge", "1d", 0.5, 0.5, 0.5]], "relaxed_in": "r²SCAN", "starting_structure": "a calculated one from the Alexandria database"}, "ground_state": {"method": "r²SCAN", "program": "our DFT code", "energy_above_hull_meV_per_atom": 25, "magnetic_order": "none"}, "notes_on_the_results": {"notes": ["Within 1.5 eV of the Fermi level the density of states, per eV and atom and averaged over about 0.1 eV, is highest (2.03) at −1.25 eV. It stays above half of that from −2.38 to −0.88 eV, which reaches beyond those 1.5 eV. Within 1.5 eV of the Fermi level it is lowest (0.057) at +0.20 eV."]}, "run_times": {"this_property": ["Our DFT code, r²SCAN single point with density of states (16 atoms, 243 k-points, 1,445-point k-mesh for the density of states): 49 s on 16 vCPUs (Intel Xeon)."]}}